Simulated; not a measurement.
{"material": "amorphous SiO₂/largely crystalline HfO₂ with an oxide layer of 50% Ga and 50% V", "family": "dipole layers between amorphous silica and largely crystalline hafnia", "design": {"dopant": "V", "codopant": "Ga", "share": 50}, "added_cations_1e14_per_cm2": {"Ga": 3.63, "V": 3.63}, "method": "Learned potentials made this structure. NEP89 quenched the two films, and PET-MAD relaxed them, and then, with every mass set to 25 u, melted the middle of the stack at 5000 K, held it at 3200 K for 4.5 ps, cooled it to 1400 K in 9 ps and then to 100 K, and relaxed it. r²SCAN at 500 eV (PAW, Γ point, dipole correction) then relaxed it for up to 12 steps, towards 0.12 eV/Å. Atoms tagged 0 stayed where the potentials put them, and those tagged 2 moved as one body. The undoped stacks' and crystalline oxides' values were calculated beforehand in the DFT code, with the same PAW files. A threshold shift is the vacuum step of a blank, which is the same stack with a layer of HfO₂, less this stack's.", "check_against_measurements": "This method missed its check: for six elements, differences between mean shifts were 0.32 V off, where 0.25 was allowed and predicting no change gives 0.44. That supports a large change's direction, and not its size. The other quantities are unchecked. No measured shift was compared for Ga. No measured shift was compared for V.", "limits": "There is no silicon channel, gate metal or fixed charge, and the layer was put at the interface by hand. The potentials have no explicit long-range electrostatics. PET-MAD's energies favour large dipoles more than r²SCAN's do, so it probably exaggerates differences between layers. The slab's free faces can set its gap. The melt's height is fixed by an assumed volume for each oxide, which the added thickness mostly repeats.", "note": "This is one small glass. Its step scatters from glass to glass by 0.6 to 1.2 V, depending on the layer, so only the mean of many is a prediction. A state's shares are as the DFT code divides it among the atoms, and another division would give other shares.", "zero_of_the_shifts": "The blank only adds HfO₂ to HfO₂, which should shift nothing, yet its vacuum step lies 0.26 ± 0.05 V from that of the stack with no layer, for an unknown cause. So the zero of these shifts is unsure by about that much, and those from the blank were mostly more negative than the measured ones. This layer's mean shift is negative from the blank and positive from the stack with no layer, so the calculation doesn't show which way it moves a threshold.", "threshold_shift_of_all_cells_V": {"mean": -0.063, "standard_error": 0.073, "cells": 124, "mean_from_the_stack_with_no_layer": 0.216}, "r2SCAN": {"vacuum_step_hafnia_less_silica_eV": -2.501, "slab_gap_eV": 0.949, "highest_filled_state_shares": {"O": 0.96, "Si": 0.03, "Hf": 0.0, "V": 0.0, "Ga": 0.01}, "lowest_empty_state_shares": {"O": 0.23, "Si": 0.0, "Hf": 0.01, "V": 0.75, "Ga": 0.0}, "threshold_shift_V": 0.498, "largest_force_left_eV_per_angstrom": 0.12, "dopants": {"Ga": {"effective_coordination_number": 3.87, "oxygen_bond_angstrom": 1.866, "share_of_its_oxygens_on_Si": 0.53, "share_of_its_oxygens_on_Hf": 0.27}, "V": {"effective_coordination_number": 3.7, "oxygen_bond_angstrom": 1.726, "share_of_its_oxygens_on_Si": 0.27, "share_of_its_oxygens_on_Hf": 0.53}}, "Si_O_Si_bridges": 42, "oxygens_on_one_Si": 12, "O_O_bonds": 0}, "structure_from_the_learned_potentials": {"cell_angstrom": [10.5, 10.5, 30.0], "elements": "O O Si O Si Si Si O O O O Si O O O O O O O Si O Si O Si O Si Si O O Si O Si O O O O O Si O O Si O Si Si O O Si O O O O Si Si O O O Si O Si O O O O O O O O Si O Si Si O Hf O O Hf O Hf O O Hf O Hf O O O O O Hf Hf O O Hf O O O O Hf O O Hf O O O O O O O Hf Hf O O O O Hf O Hf O Hf Hf O O Hf Hf Hf O O Hf O O Hf O Hf O O O O Hf O Hf O O O O O O V Ga O O O Ga O O V V O O O O Ga O O V O O Ga O", "tags": "011100011011011010010101011011011011110001000101111110110001100010011101221111111222212112211211212112111122122121222221122211212222211122112121111111111111111111111111", "positions_angstrom": [[1.367, 3.552, 9.254], [0.961, 4.889, 11.399], [6.813, 4.94, 9.834], [3.333, 2.902, 16.652], [2.68, 0.043, 7.458], [1.785, 3.06, 7.757], [7.221, 2.867, 6.142], [4.903, 7.508, 12.778], [8.977, 8.841, 11.055], [1.906, 1.447, 7.69], [6.527, 8.966, 11.455], [3.03, 5.103, 13.935], [5.672, 4.278, 8.846], [4.785, 10.313, 12.761], [4.424, 5.015, 13.026], [3.459, 10.0, 8.804], [10.107, 2.618, 11.072], [0.466, 3.497, 6.832], [2.461, 7.602, 8.784], [10.491, 0.105, 13.731], [6.526, 1.433, 5.741], [1.745, 6.241, 11.74], [8.234, 2.994, 7.494], [7.704, 9.815, 10.761], [9.153, 5.465, 6.764], [4.678, 6.178, 11.856], [5.076, 1.279, 13.403], [6.089, 9.77, 6.975], [7.828, 0.81, 11.257], [5.041, 8.942, 12.008], [8.081, 5.749, 9.083], [0.077, 8.901, 11.091], [7.964, 2.885, 13.398], [5.876, 3.805, 6.355], [0.958, 1.393, 13.876], [0.81, 7.489, 11.401], [3.242, 6.19, 11.061], [0.99, 3.356, 10.838], [10.291, 7.312, 8.078], [7.688, 7.738, 7.553], [4.943, 3.433, 7.666], [0.039, 9.648, 15.054], [8.811, 6.591, 7.885], [9.366, 3.856, 6.612], [3.839, 0.305, 6.311], [3.865, 8.747, 10.906], [5.399, 0.698, 6.707], [2.124, 2.521, 11.727], [8.259, 2.081, 15.893], [5.892, 5.898, 10.846], [2.795, 8.064, 16.414], [4.385, 4.0, 16.214], [7.842, 1.576, 14.374], [5.242, 8.067, 8.765], [7.451, 3.876, 10.808], [8.217, 8.265, 15.516], [3.756, 8.474, 9.336], [8.5, 3.417, 5.223], [6.584, 8.789, 8.142], [5.502, 2.595, 12.59], [1.715, 0.19, 17.276], [1.533, 9.385, 7.162], [3.312, 3.668, 7.455], [7.314, 9.8, 9.191], [3.548, 1.538, 13.944], [0.505, 9.265, 9.555], [5.182, 1.82, 7.898], [9.432, 9.129, 16.153], [10.337, 8.017, 17.023], [2.23, 2.245, 13.336], [1.046, 8.33, 8.341], [0.438, 9.888, 12.344], [8.444, 9.596, 23.243], [4.946, 0.531, 24.77], [5.527, 3.51, 15.265], [1.302, 0.017, 19.577], [8.99, 3.233, 18.314], [5.046, 5.234, 19.53], [8.348, 9.257, 21.117], [4.855, 9.374, 20.974], [10.209, 2.718, 20.506], [10.191, 5.464, 22.961], [1.439, 4.345, 23.247], [3.194, 0.208, 22.958], [3.192, 5.455, 22.952], [8.398, 6.735, 20.781], [10.194, 0.213, 22.95], [4.843, 5.021, 17.404], [1.63, 5.23, 19.252], [6.693, 6.931, 24.343], [1.441, 0.53, 24.771], [2.99, 9.197, 18.995], [5.082, 0.15, 19.295], [1.439, 2.972, 24.721], [1.602, 6.761, 20.684], [6.768, 1.214, 19.029], [4.938, 2.973, 24.725], [8.243, 5.277, 19.184], [3.191, 2.929, 22.765], [1.299, 5.559, 17.215], [6.762, 2.605, 20.643], [8.44, 5.784, 24.777], [8.937, 10.352, 17.183], [1.372, 4.108, 21.133], [6.664, 9.25, 19.136], [1.317, 1.471, 20.98], [10.192, 8.187, 22.764], [6.692, 8.185, 22.76], [6.689, 7.895, 20.634], [10.193, 6.934, 24.349], [4.942, 5.782, 24.766], [6.614, 3.967, 19.188], [10.194, 2.937, 22.763], [0.324, 2.258, 16.564], [3.193, 6.928, 24.34], [3.192, 8.181, 22.756], [10.194, 1.68, 24.345], [6.694, 0.212, 22.953], [6.693, 1.678, 24.348], [3.104, 2.67, 20.688], [8.557, 4.044, 20.952], [8.444, 0.53, 24.771], [1.442, 9.595, 23.242], [3.193, 1.678, 24.349], [10.198, 7.651, 20.7], [5.005, 4.039, 21.186], [8.442, 8.225, 24.716], [3.253, 7.936, 20.681], [4.942, 8.223, 24.714], [8.444, 2.972, 24.719], [4.942, 4.34, 23.246], [6.693, 5.46, 22.955], [8.443, 4.347, 23.248], [4.928, 1.574, 20.741], [4.482, 10.328, 17.21], [10.198, 6.006, 19.234], [1.445, 8.224, 24.715], [4.944, 9.594, 23.242], [8.512, 1.467, 20.823], [8.419, 10.402, 19.428], [1.445, 5.783, 24.772], [1.581, 9.278, 21.148], [6.688, 2.933, 22.768], [6.636, 6.501, 19.094], [1.047, 3.275, 18.89], [7.069, 5.597, 14.072], [9.355, 1.945, 17.24], [8.086, 6.458, 15.203], [2.22, 3.732, 14.025], [8.598, 5.767, 17.12], [10.056, 6.128, 15.125], [8.36, 2.512, 11.491], [4.896, 6.78, 20.927], [8.927, 0.538, 13.789], [3.938, 6.693, 16.959], [3.006, 9.569, 17.252], [3.418, 6.63, 18.746], [3.579, 5.381, 15.469], [3.024, 1.303, 19.09], [10.207, 9.138, 19.392], [1.978, 2.258, 17.602], [2.105, 6.274, 13.354], [6.343, 0.97, 14.434], [10.301, 6.293, 16.756], [3.352, 4.108, 19.316], [5.256, 7.523, 16.865], [6.319, 3.971, 13.628], [10.147, 1.138, 18.972]]}, "structure_after_r2SCAN": {"cell_angstrom": [10.5, 10.5, 30.0], "elements": "O O Si O Si Si Si O O O O Si O O O O O O O Si O Si O Si O Si Si O O Si O Si O O O O O Si O O Si O Si Si O O Si O O O O Si Si O O O Si O Si O O O O O O O O Si O Si Si O Hf O O Hf O Hf O O Hf O Hf O O O O O Hf Hf O O Hf O O O O Hf O O Hf O O O O O O O Hf Hf O O O O Hf O Hf O Hf Hf O O Hf Hf Hf O O Hf O O Hf O Hf O O O O Hf O Hf O O O O O O V Ga O O O Ga O O V V O O O O Ga O O V O O Ga O", "tags": "011100011011011010010101011011011011110001000101111110110001100010011101221111111222212112211211212112111122122121222221122211212222211122112121111111111111111111111111", "positions_angstrom": [[1.367, 3.552, 9.254], [0.965, 4.774, 11.46], [6.841, 4.903, 9.822], [3.453, 2.576, 16.52], [2.68, 0.043, 7.458], [1.785, 3.06, 7.757], [7.221, 2.867, 6.142], [4.904, 7.378, 12.754], [8.988, 8.747, 11.039], [1.906, 1.447, 7.69], [6.537, 8.864, 11.436], [3.089, 4.94, 13.86], [5.672, 4.278, 8.846], [4.786, 10.15, 12.798], [4.465, 4.852, 12.934], [3.459, 10.0, 8.804], [10.124, 2.512, 11.027], [0.466, 3.497, 6.832], [2.461, 7.602, 8.784], [10.602, -0.062, 13.674], [6.526, 1.433, 5.741], [1.759, 6.135, 11.735], [8.234, 2.994, 7.494], [7.714, 9.729, 10.756], [9.153, 5.465, 6.764], [4.683, 6.066, 11.808], [5.162, 1.141, 13.326], [6.089, 9.77, 6.975], [7.848, 0.71, 11.298], [5.055, 8.813, 11.996], [8.081, 5.749, 9.083], [0.09, 8.797, 11.055], [8.079, 2.718, 13.37], [5.876, 3.805, 6.355], [1.06, 1.226, 13.836], [0.814, 7.371, 11.361], [3.242, 6.081, 11.028], [1.0, 3.271, 10.819], [10.291, 7.312, 8.078], [7.688, 7.738, 7.553], [4.943, 3.433, 7.666], [0.198, 9.396, 14.934], [8.811, 6.591, 7.885], [9.366, 3.856, 6.612], [3.839, 0.305, 6.311], [3.854, 8.674, 10.912], [5.399, 0.698, 6.707], [2.149, 2.408, 11.658], [8.381, 1.777, 15.857], [5.921, 5.862, 10.823], [3.028, 7.66, 16.298], [4.494, 3.67, 16.061], [7.943, 1.381, 14.298], [5.242, 8.067, 8.765], [7.471, 3.847, 10.834], [8.416, 7.928, 15.399], [3.756, 8.474, 9.336], [8.5, 3.417, 5.223], [6.584, 8.789, 8.142], [5.625, 2.408, 12.451], [1.951, -0.228, 17.11], [1.533, 9.385, 7.162], [3.312, 3.668, 7.455], [7.314, 9.8, 9.191], [3.643, 1.492, 13.845], [0.505, 9.265, 9.555], [5.182, 1.82, 7.898], [9.639, 8.78, 16.016], [10.555, 7.648, 16.847], [2.281, 2.123, 13.257], [1.046, 8.33, 8.341], [0.526, 9.774, 12.27], [8.693, 9.03, 23.109], [5.195, -0.034, 24.636], [5.636, 3.238, 15.094], [1.545, -0.462, 19.449], [9.223, 2.781, 18.272], [5.282, 4.737, 19.409], [8.613, 8.71, 20.986], [5.101, 8.843, 20.838], [10.441, 2.218, 20.381], [10.44, 4.898, 22.828], [1.689, 3.779, 23.113], [3.443, -0.358, 22.824], [3.441, 4.89, 22.818], [8.62, 6.211, 20.65], [10.443, -0.352, 22.816], [5.033, 4.625, 17.276], [1.833, 4.754, 19.11], [6.943, 6.366, 24.21], [1.691, -0.036, 24.637], [3.247, 8.754, 18.838], [5.342, -0.35, 19.172], [1.688, 2.406, 24.587], [1.828, 6.257, 20.561], [7.017, 0.728, 18.907], [5.188, 2.408, 24.591], [8.471, 4.793, 19.038], [3.441, 2.364, 22.631], [1.489, 5.172, 17.087], [7.007, 2.1, 20.504], [8.69, 5.218, 24.643], [9.139, 9.969, 17.078], [1.604, 3.59, 21.001], [6.92, 8.763, 19.023], [1.567, 0.966, 20.85], [10.442, 7.621, 22.63], [6.942, 7.619, 22.626], [6.918, 7.379, 20.498], [10.443, 6.368, 24.215], [5.192, 5.217, 24.632], [6.838, 3.481, 19.062], [10.443, 2.372, 22.629], [0.476, 1.807, 16.441], [3.443, 6.363, 24.206], [3.442, 7.616, 22.622], [10.444, 1.114, 24.211], [6.944, -0.353, 22.819], [6.943, 1.112, 24.214], [3.34, 2.181, 20.543], [8.786, 3.524, 20.84], [8.693, -0.035, 24.637], [1.692, 9.03, 23.108], [3.442, 1.113, 24.215], [10.416, 7.153, 20.561], [5.248, 3.499, 21.046], [8.692, 7.66, 24.583], [3.478, 7.439, 20.538], [5.191, 7.658, 24.58], [8.694, 2.406, 24.585], [5.192, 3.775, 23.112], [6.943, 4.894, 22.821], [8.692, 3.782, 23.115], [5.166, 1.05, 20.605], [4.753, 9.909, 17.072], [10.416, 5.555, 19.089], [1.694, 7.658, 24.581], [5.194, 9.029, 23.108], [8.755, 0.942, 20.714], [8.674, 9.913, 19.318], [1.694, 5.217, 24.638], [1.84, 8.772, 21.003], [6.937, 2.368, 22.634], [6.855, 6.015, 18.955], [1.276, 2.803, 18.759], [7.129, 5.394, 13.978], [9.52, 1.511, 17.14], [8.254, 6.138, 15.08], [2.227, 3.603, 13.959], [8.791, 5.395, 17.01], [10.211, 5.728, 15.007], [8.379, 2.421, 11.425], [5.121, 6.261, 20.804], [9.037, 0.337, 13.759], [4.155, 6.312, 16.898], [3.267, 9.178, 17.105], [3.621, 6.203, 18.639], [3.713, 5.092, 15.392], [3.251, 0.856, 18.942], [10.454, 8.654, 19.264], [2.154, 1.793, 17.445], [2.182, 6.162, 13.346], [6.44, 0.793, 14.333], [10.494, 5.909, 16.63], [3.573, 3.666, 19.211], [5.478, 7.141, 16.843], [6.416, 3.779, 13.482], [10.396, 0.663, 18.856]]}, "run_times": ["melt and quench of 2 cells with the learned potential PET-MAD, 64 runs (168 atoms): 2,579 to 6,578 s each on 4 vCPUs (AMD EPYC, Intel Xeon).", "r²SCAN relaxation, 128 runs (168 atoms): 126 to 1,663 s each on 16 vCPUs (AMD EPYC, Intel Xeon).", "HSE06 single point, 4 runs (168 atoms): 616 to 1,709 s each on 16 vCPUs (AMD EPYC, Intel Xeon)."]}